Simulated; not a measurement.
{"formula": "Ti2N", "space_group": "P4_2/mnm", "property": "optical response and colour of a metal", "method": {"name": "r²SCAN", "program": "dft", "known_error": "In our tests on 21 metals, its reflectance near 633 nm missed the measured one by 4 percentage points in the median, but by 19 to 28 in copper, TiN and AuAl₂, and in an earlier test by 38 in VN."}, "notes": ["The spectrum is that of independent particles, without local fields or spin–orbit coupling. The free electrons' damping isn't calculated, but taken as 0.1 eV. The transitions between bands are smeared by 0.1 eV, and their lifetimes, which would smooth peaks and dips, are left out.", "A reflectance is a flat surface's at normal incidence, and the colour is that of its mirror reflection in daylight. They and ε are means over polarisations. The film is free-standing and has that mean ε, and the sunlight is AM1.5G. The sphere is far smaller than the wavelength, and a value for a range is a mean over photon energy.", "The lowest plasmon is taken as the first energy at which ε₁ rises through zero with an ε₂ under 2, or under 5 if that zero is sharp. The strongest peak of energy loss can lie far higher. Over 8 eV ε₁ often grazes zero, so the plasmon can be many eV wide, and another zero could have counted. Its energy hasn't been tested against measurement."], "structure": {"cell": {"a": 4.936, "c": 3.022}, "sites": [["Ti", "4f", 0.2968, 0.2968, 0], ["N", "2a", 0, 0, 0]], "relaxed_in": "r²SCAN", "starting_structure": "a measured one from the Crystallography Open Database"}, "values": {"unscreened_plasma_energy_of_free_electrons_eV": 3.95, "least_unscreened_plasma_energy_over_polarisations_eV": 3.14, "polarisation_of_plasmon_and_onset": "along c", "lowest_plasmon_eV": 9.32, "interband_onset_eV": null, "reflectance_percent": {"450 nm": 47, "550 nm": 51, "633 nm": 49, "650 nm": 49}, "permittivity_at_633_nm": {"ε1": 5.7, "ε2": 19}, "interband_ε2": {"0.5 eV": 30, "0.75 eV": 30, "1 eV": 26, "1.25 eV": 20, "1.5 eV": 17, "2 eV": 19, "3 eV": 14, "5 eV": 8.0}, "colour_CIELAB": {"L*": 76, "a*": -2, "b*": 2, "C*": 3}, "sunlight_absorbed_by_an_opaque_piece_percent": 47, "daylight_through_a_10_nm_film_percent": 23, "width_of_hyperbolic_range_eV": 0.0, "absorption_of_a_small_sphere_in_water_um2_per_um3": {"400 to 700 nm": 15, "700 to 1350 nm": 6.4}, "mean_interband_ε2_from_800_to_2500_nm": 25}, "ground_state": {"method": "r²SCAN", "program": "dft", "energy_above_hull_meV_per_atom": 0, "magnetic_order": "none"}, "notes_on_the_results": {"notes": ["The free electrons' plasma energy is 3.95 eV (3.1 across c and 5.2 along c). The plasmon is given for light polarised along c, where the crystal conducts best. That polarisation's ε₁ first rises through zero at 1.48 eV, but with an ε₂ of 15 that is too damped to count as a plasmon. The lowest zero that is sharp, or has little loss, is the plasmon at 9.32 eV.", "Up to 8 eV, the mean ε₂ of the transitions between bands has a local peak of 9.9 at 5.2 eV. For light polarised along c, the ε₂ of the transitions between bands is already over 1 at 0.3 eV, the lowest energy that is looked at, so no onset is given. A clear window, in which it stays under 1 just above the plasmon, is looked for only where the plasmon lies under 5 eV.", "At 633 nm, depending on the polarisation, it reflects 50% across c and 46% along c, a contrast of 4 points.", "Between 0.5 and 5 eV, a small sphere of it in water absorbs with its most prominent peak at 4.64 eV, where its cross-section for each volume is 53 μm² per μm³ and ε is −0.31 + 7.7i for the polarisation that absorbs most. The sphere's plasmon needs ε₁ near −3.5 and a small ε₂.", "From 2.82 eV to 3.88 eV, ε₁ is negative for one polarisation and positive for another, and that is the widest of several such stretches. But to count as hyperbolic it has to be larger in size than ε₂ in both, and no such range is 0.05 eV wide. Within that stretch it comes nearest at 3.28 eV, where ε is −3.8 + 12i across c and 3.7 + 8.6i along c."]}, "run_times": {"this_property": ["r²SCAN single point with independent-particle optics (6 atoms, 784 k-points, 45 empty bands): 5.0 min on 4 vCPUs (AMD EPYC)."]}}